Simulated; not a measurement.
{"formula": "MgGaVO4", "space_group": "P4_1", "property": "refractive index and optical absorption", "method": {"name": "r²SCAN+U by independent particles, moved to HSE06's gap, without excitons, local fields, phonons or spin–orbit coupling", "program": "dft", "known_error": "We have no test on magnets, and in our tests on 54 other crystals with direct gaps over 1.2 eV, it missed the refractive index measured below the gap by 3% on average."}, "notes": ["In a magnet one shift for all transitions is crude, and those within an ion's own shell, which colour many such crystals, are missing.", "The onsets share the error of HSE06's gap. In our tests on seven magnetic oxides of Ti or V, HSE06's gap was 0.9 to 2.2 eV wider than the measured one.", "The remaining notes are on the crystal's structure and ground state.", "In our tests on oxides, the gap in r²SCAN with a U missed measured ones by 0.5 eV on average, and was about as often too wide as too narrow.", "r²SCAN+U can choose the wrong magnetic order, or give one to a crystal that really has none.", "With a U, an order of the d orbitals can distort a crystal far more than it really does."], "caution": "The crystal's structure or ground state is in some doubt; see the notes after the results.", "structure": {"cell": {"a": 5.97, "c": 8.302}, "sites": [["Mg", "4a", 0.2467, 0.2479, 0], ["Ga", "4a", 0.0012, 0.7533, 0.1239], ["V", "4a", 0.2525, 0.5005, 0.3765], ["O", "4a", 0.0207, 0.2431, 0.3871], ["O", "4a", 0.0246, 0.7503, 0.3639], ["O", "4a", 0.2374, 0.4808, 0.6152], ["O", "4a", 0.2521, 0.5248, 0.1318]], "relaxed_in": "r²SCAN+U (U = 1 eV on V)", "starting_structure": "a calculated one from the Open Quantum Materials Database"}, "values": {"refractive_index_at_long_wavelengths": 1.91, "electronic_permittivity": 3.64, "refractive_index_at_589_nm": 1.96, "refractive_index_at_589_nm_by_polarisation": {"across c": 1.93, "along c": 2.0}, "birefringence_at_long_wavelengths": 0.049, "birefringence_at_589_nm": 0.066, "abbe_number": 21, "onset_of_direct_absorption_at_1_per_μm_eV": 3.26, "onset_above_band_gap_eV": 0.01, "onset_of_direct_absorption_at_10_per_μm_eV": 3.31, "direct_absorption_at_589_nm_per_μm": 0, "efficiency_of_an_ideal_solar_cell_0.5_μm_thick_by_direct_absorption_percent": 2.1}, "ground_state": {"method": "r²SCAN+U", "program": "dft", "energy_above_hull_meV_per_atom": 33, "magnetic_order": "antiferromagnetic"}, "notes_on_the_results": {"notes": ["Every transition is moved up by 1.55 eV, which makes the least direct gap 3.26 eV, as in HSE06. That is also its band gap, to within 0.02 eV.", "The transition across r²SCAN+U's least direct gap is forbidden or nearly so: its Kane energy 2|p|²/m is under 0.01 eV. No transition at that point up to 3.0 eV higher has a mean Kane energy of 1 eV. But absorption is strong just above that gap, so the transition across the least direct gap doesn't describe the edge.", "Up to 10 eV, the mean ε₂, smoothed by 0.1 eV, has peaks of 1.8 at 3.5 eV, 0.15 at 4.6 eV, 0.97 at 5.8 eV and 5.4 at 9.0 eV.", "The remaining notes are on the crystal's structure and ground state.", "The crystal's relaxation began in space group P4_122 with 28 atoms in the primitive cell, and didn't keep that symmetry.", "The crystal lies 33 meV per atom above another structure of this formula, one from OQMD in space group P4_122."]}, "run_times": {"this_property": ["HSE06 single point with band energies (56 atoms, 8 k-points, bands at 3 k-points, spin-polarised): 1.8 min on 32 vCPUs (Intel Xeon).", "r²SCAN+U single point with independent-particle optics (56 atoms, 96 k-points, 48-point k-mesh for the optics, 420 bands, k·p interpolation between the k-points, spin-polarised): 2.9 min on 16 vCPUs (AMD EPYC).", "r²SCAN+U single point with independent-particle optics (56 atoms, 96 k-points, 1 k-point for the optics, 114 empty bands, spin-polarised): 3.1 min on 16 vCPUs (AMD EPYC).", "Together these used 2.5 vCPU-hours."]}}